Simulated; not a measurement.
{"formula": "NaCoO2", "space_group": "R-3m", "property": "effective masses", "method": {"name": "r²SCAN+U without spin–orbit coupling or phonons, as the bare bands' conductivity masses, averaged over each edge's carriers at 300 K", "program": "The DFT code and BoltzTraP2 26.3.1"}, "notes": ["A carrier's mass is the harmonic mean over directions.", "The distance to the next band is the least at one k-point, among the states within 0.1 eV of the edge.", "Coordinates of k are in the reciprocal axes of the conventional cell.", "The remaining notes are on the crystal's structure and ground state.", "In a compound of low-spin Fe, Co or Ni without moments, the gap in r²SCAN+U can be too wide as well as too narrow."], "caution": "Some of these results are doubtful; see the notes after them.", "values": {"electron_mass_mₑ": 1.3, "electron_masses_by_direction_mₑ": {"in the ab plane": 1.1, "along c": 2.0}, "electron_density_of_states_mass_mₑ": 4.4, "effective_density_of_conduction_states_at_300_K_per_cm3": 2.3e+20, "conduction_bottom_at": "near k = (0.27, 0, 1.01)", "distance_to_the_next_conduction_band_eV": 0.68, "hole_mass_mₑ": 3.2, "hole_masses_by_direction_mₑ": {"in the ab plane": 3.1, "along c": 3.4}, "hole_density_of_states_mass_mₑ": 11, "effective_density_of_valence_states_at_300_K_per_cm3": 8.8e+20, "valence_top_at": "near k = (0.14, 0.02, 1.33)", "distance_to_the_next_valence_band_eV": 0.4}, "structure": {"cell": {"a": 2.88, "c": 15.543}, "sites": [["Na", "3a", 0, 0, 0], ["Co", "3b", 0, 0, 0.5], ["O", "6c", 0, 0, 0.2305]], "relaxed_in": "r²SCAN+U (U = 2.3 eV on Co)", "starting_structure": "a calculated one from the Materials Project"}, "ground_state": {"method": "r²SCAN+U", "program": "dft", "energy_above_hull_meV_per_atom": 0, "magnetic_order": "none"}, "notes_on_the_results": {"on_the_method": {"known_error": "We have no test on bands as narrow as its holes', whose masses depend strongly on the functional and the U, and whose real carriers often hop as small polarons."}}, "run_times": {"this_property": ["r²SCAN+U single point with band energies, 6 runs (4 atoms, 1,323 k-points): from 7 s (bands at 144 k-points) to 12 s (bands at 320 k-points) on 4 vCPUs (AMD EPYC), summing to 52 s.", "BoltzTraP2, band interpolation and Boltzmann transport (4 atoms, 3 bands, 640 irreducible k-points): 23 s on 4 vCPUs (AMD EPYC).", "Together these used 5.0 vCPU-minutes."]}}